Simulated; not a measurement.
{"formula": "Ag4Au2Ga", "space_group": "P-1", "property": "Mössbauer parameters", "of": {"nucleus": "197Au"}, "method": {"name": "r²SCAN", "program": "dft", "known_error": "Those of linear gold(I) were 11 to 38% too small, and those of square-planar gold(III) up to 1.9 mm/s off, most of all where the measured one is near zero."}, "notes": ["Spin–orbit coupling is left out, which can move the gradients at and beside Au. In our tests it moved some heavy elements' by next to nothing, and Bi's in Bi₂Se₃ by over half."], "caution": "Some of these results are doubtful; see the notes after them.", "values": {"sites": {"Au1": {"isomer_shift_mm_per_s": null, "quadrupole_splitting_mm_per_s": -0.8, "Vzz_1e21_V_per_m2": -7.03, "asymmetry": 0.66, "Vzz_axis": "at 74° to its shortest bond (to Ga)"}, "Au2": {"isomer_shift_mm_per_s": null, "quadrupole_splitting_mm_per_s": -0.88, "Vzz_1e21_V_per_m2": -8.07, "asymmetry": 0.38, "Vzz_axis": "at 72° to its shortest bond (to Ga)"}, "Au3": {"isomer_shift_mm_per_s": null, "quadrupole_splitting_mm_per_s": -0.61, "Vzz_1e21_V_per_m2": -5.74, "asymmetry": 0.2, "Vzz_axis": "at 87° to its shortest bond (to Ga)"}}}, "structure": {"cell": {"a": 5.035, "b": 6.463, "c": 7.668, "alpha": 91, "beta": 89.39, "gamma": 105.28}, "sites": [["Ag", "2i", 0.2852, 0.35, 0.7859], ["Ag", "2i", 0.2858, 0.8614, 0.2908], ["Ag", "2i", 0.4296, 0.2817, 0.4315], ["Ag", "2i", 0.4278, 0.7839, 0.9284], ["Au", "1a", 0, 0, 0], ["Au", "1g", 0, 0.5, 0.5], ["Au", "2i", 0.1435, 0.4291, 0.1456], ["Ga", "2i", 0.1287, 0.9122, 0.6529]], "relaxed_in": "r²SCAN", "starting_structure": "a calculated one from the Alexandria database"}, "ground_state": {"method": "r²SCAN", "program": "dft", "energy_above_hull_meV_per_atom": 50, "magnetic_order": "none"}, "notes_on_the_results": {"notes": ["The parameters are for atoms at rest. Velocities are for the γ ray of 77.3 keV. The splitting has the sign of eQVzz, for the ground level's tabulated quadrupole moment Q of +547 mb (Stone, IAEA, INDC(NDS)-0833, 2021). A site's number counts its element's sites in the structure's order.", "At Au1 the isomer shift comes out as +1.17 mm/s.", "At Au2 the isomer shift comes out as +1.03 mm/s.", "At Au3 the isomer shift comes out as +0.91 mm/s.", "At Au3, a coarser mesh of k-points changes the quadrupole splitting by 0.05 mm/s.", "By Löwdin's projections in the DFT code, Au1's d orbitals hold 9.75 electrons, and dxy + dx²−y² − (dxz + dyz)/2 − dz² is −0.02, with z along the axis of Vzz; Au2's d orbitals hold 9.74 electrons, and dxy + dx²−y² − (dxz + dyz)/2 − dz² is −0.01, with z along the axis of Vzz; Au3's d orbitals hold 9.77 electrons, and dxy + dx²−y² − (dxz + dyz)/2 − dz² is −0.01, with z along the axis of Vzz. These counts move charge from anions to cations, so they compare only between sites with like neighbours, and to about 0.03 electron. A positive imbalance makes Vzz more positive, but uneven p orbitals, which aren't counted, often outweigh it.", "The isomer shift is against a source in Pt, from the density at the nucleus by a straight line that is fitted to the measured shifts of 12 sites. It misses those by nearly a fifth of their range, so the shift isn't given as a value."]}, "run_times": {"this_property": ["r²SCAN single point with electric field gradients (14 atoms, 880 k-points): 72 s on 16 vCPUs (Intel Xeon).", "r²SCAN single point with electric field gradients on a coarser k-mesh as a check (14 atoms, 400 k-points): 44 s on 16 vCPUs (Intel Xeon).", "r²SCAN single point (14 atoms, 400 k-points): 63 s on 16 vCPUs (Intel Xeon).", "Together these used 48 vCPU-minutes."]}}